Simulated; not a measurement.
{"what": "The least recoil energy that knocks Br off a surface, as in sputtering and in the ion step of plasma atomic layer etching", "surface": "bare monoclinic HfO₂(-111), then modified (O replaced by 2 Br: 4 in the cell, or 3.1 per nm²)", "kick": "It's given to the Br atom, along the outward normal.", "series": "Other records change the material, its ending, the modifier, its coverage, the kicked atoms or the angle.", "method": "Born–Oppenheimer molecular dynamics in plane-wave PAW DFT, with r²SCAN in VASP, a cutoff of 400 eV and no dipole correction. It has Γ alone, Gaussian smearing of 0.08 eV, whose free energy it follows, and the PAW files Br, Hf_pv and O.", "search": "The kicked atoms are given one common velocity, and the rest start still, at 0 K. Velocity Verlet moves them on VASP's forces, with no thermostat and a time step that keeps each move under about 0.1 Å. As bonds stretch, the electrons are solved again from spin-polarised starts, and a lower state is taken. A trial near the threshold then goes back to about where that state became the lower. The energy that it still gains is added to the outward motion of the kicked atoms and their ligands. A trial ends once the leading atom has turned back, or has come clear, with whatever it carries, by 2.5 Å more than the covalent radii's sum and at least 4 Å, or by 0.8 Å less once it's over the whole slab and pulled by under 0.2 eV/Å. One that does neither in 1.6 ps or 700 steps, or that nears the slab's next image, counts as not leaving. One that is clear counts as leaving if it has energy to spare. That is its kinetic energy along the normal, less the binding that remains and the numerical drift of the total energy, of which a hot molecule, or one with atoms that weren't kicked, is charged only its rise's share. The binding comes from the slab and the fragment calculated apart, each neutral and as it stands. Kicks are tried until one that takes it off and one that doesn't lie within 6%. That assumes that a stronger kick never does less, which can fail where the atom runs into others or can take them with it. Where that seemed likely, a weaker kick was tried too.", "limits": "This is one site and one direction, and counts only the first flight. What leaves is taken to be neutral, and the electrons stay in their lowest state that was found. Their total spin is free to change, which a real flight may be too quick for, and would then cost more. There are no vibrations, which would spread the threshold, and no spin–orbit coupling, which would lower it for a heavy open-shell atom. It isn't the ion energy at which sputtering begins, since an ion passes on only part of its energy, and that has to be turned outwards.", "check_against_measurements": "Three thresholds in r²SCAN were checked against electron-beam damage. A threshold's largest part is the energy to free an atom, which was checked by 24 elements' cohesive energies, without zero-point or spin–orbit terms. In r²SCAN those are a mean of 0.36 eV (6%) off, and the differences between elements 0.51 eV (25%), of which 94% have the right sign. The three thresholds meet the marks that were set beforehand, and those differences miss theirs, of 20%. Neither check has a surface of this sort, so it's unchecked.", "slab": "Hf₃₆Br₈O₆₈, over 131 Å². The slab was cut from the bulk crystal, with 3 trilayers, of which the lowest is held. Its back is bare and relaxed. The modified layer is the lowest, in r²SCAN+rVV10 in our DFT code, of those that learned potentials proposed after 8,916 trial structures. A plasma leaves a layer that is less ordered, and often thicker. Its lattice is r²SCAN+rVV10's, from our DFT code. Its free atoms were relaxed in r²SCAN in VASP, to a largest force of 0.04 eV/Å.", "threshold_in_r²SCAN": {"eV": 4.82, "between_eV": [4.702, 4.961], "found": "where the spare energy vanishes, by interpolation", "the_Br_leaves_just_above_it_as": "Br", "ratio_to_the_frozen_removal_energy": 0.98}, "doubts": ["Some of these results are doubtful; see the notes after them."], "the_kicked_atoms": {"about": "In r²SCAN, before the kick. Bonds are judged by distance, up to 1.25 times the covalent radii's sum, but none is counted between a compound's cations, and only one for an H on a non-metal. Bader's charges scatter by about 0.1 e between like atoms.", "kicked_mass_Da": 79.9, "depth_of_the_Br_under_the_highest_atom_Å": 0.0, "bonds_to_the_rest_Å": {"Br–Hf": [2.57]}, "Bader_charges_e": {"the_kicked_Br": -0.64, "mean_of_the_atoms_that_hold_it": {"Hf": 2.58}}, "the_slab's_gap_on_these_k_points_eV": 3.29}, "frozen_removal_energy": {"about": "The energy to take the kicked atoms far away with every atom frozen, theirs and the slab's, as single points on the r²SCAN structure. The slab and the free atoms are each neutral, and each the lowest that a few starting spins led to. The other methods start from r²SCAN's electronic states, and only rVV10 has long-range dispersion. Nothing relaxes, so it's more than a desorption energy.", "eV": {"r²SCAN": 4.93, "r²SCAN+rVV10": 5.09, "PBEsol": 4.84, "RPBE": 4.31, "HSE06": 4.82}, "the_methods": "agree that it costs energy", "spread_eV": 0.78, "spread_%_of_r²SCAN's": 15.9, "moments_in_r²SCAN_μB": {"free Br": 1, "the slab that is left": 0.99}}, "trials_in_r²SCAN": [{"kick_eV": 4.702, "outcome": "Br comes clear, but would fall back", "after_fs": 112, "steps_calculated": 39, "highest_rise_Å": 2.8, "kinetic_energy_along_the_normal_eV": 1.53, "binding_that_remains_eV": 1.59, "spare_eV": -0.12, "drift_of_the_total_energy_%_of_the_kick": 1.2}, {"kick_eV": 4.961, "outcome": "Br leaves", "after_fs": 108, "steps_calculated": 38, "highest_rise_Å": 2.85, "kinetic_energy_along_the_normal_eV": 1.77, "binding_that_remains_eV": 1.58, "spare_eV": 0.14, "drift_of_the_total_energy_%_of_the_kick": 1.2}, {"kick_eV": 7.199, "outcome": "Br leaves", "after_fs": 82, "steps_calculated": 33, "highest_rise_Å": 2.9, "kinetic_energy_along_the_normal_eV": 3.97, "binding_that_remains_eV": 1.55, "spare_eV": 2.36, "drift_of_the_total_energy_%_of_the_kick": 0.8}], "the_slowest_flight_that_left": {"about": "In r²SCAN, after the kick of 4.961 eV. The rise, the kinetic energy and the pull are along the normal, for the centre of mass of the kicked atoms with any ligands that hung on them, less any that have broken away. Their moment is that within the PAW spheres, which hold only part of it.", "columns": ["fs", "rise_Å", "kinetic_energy_eV", "the_cell's_potential_energy_eV", "pull_back_eV_per_Å", "moment_μB"], "rows": [[15.94, 0.54, 4.27, 0.69, 1.81, 0.0], [33.5, 1.07, 3.36, 1.59, 1.51, 0.0], [51.5, 1.55, 2.71, 2.23, 1.16, 0.0], [72.5, 2.06, 2.22, 2.72, 0.79, 0.0], [93.49, 2.53, 1.92, 2.97, 0.53, 0.0]], "hardest_pull_eV_per_Å": 1.81, "at_a_rise_of_Å": 0.54, "as_Br_comes_clear": {"angle_from_the_normal_deg": 3, "kinetic_energy_of_its_sideways_motion_eV": 0.0, "kinetic_energy_of_the_slab_eV": 0.19, "largest_move_of_an_atom_of_the_slab_Å": 0.16}}, "least_energy_of_a_particle_that_could_give_the_kick": {"about": "By the kinematics of one elastic head-on collision, from the r²SCAN threshold. They hold only for one direct hit from behind the atom, as by an electron that has crossed a thin foil, and aren't thresholds for a plasma's ions.", "an_ion_eV": {"He": 26.5, "Ne": 7.49, "Ar": 5.42, "Kr": 4.82, "Xe": 5.12}, "an_electron_keV": 153.0}, "tests_of_the_method": {"The frozen removal energy in r²SCAN on a shifted 2×2 mesh": {"eV": 4.97, "difference_eV": 0.05, "difference_%": 0.9}}, "structure": {"about": "In Å, with atoms counted from 0.", "cell": [[11.87, 0.0, 0.0], [-4.945, 11.033, 0.0], [0.0, 0.0, 24.3]], "symbols": ["O", "O", "O", "O", "O", "O", "O", "O", "O", "Hf", "Hf", "Hf", "O", "O", "O", "Hf", "Hf", "Hf", "Hf", "Hf", "Hf", "O", "O", "O", "Hf", "Hf", "Hf", "O", "O", "O", "O", "O", "O", "O", "O", "O", "O", "O", "O", "O", "O", "O", "O", "O", "O", "Hf", "Hf", "Hf", "O", "O", "O", "Hf", "Hf", "Hf", "Hf", "Hf", "Hf", "O", "O", "O", "Hf", "Hf", "Hf", "O", "O", "O", "O", "O", "O", "O", "O", "O", "O", "O", "O", "O", "O", "O", "O", "O", "O", "Hf", "Hf", "Hf", "O", "O", "Hf", "Hf", "Hf", "Hf", "Hf", "Hf", "O", "O", "O", "Hf", "Hf", "Hf", "O", "O", "O", "O", "Br", "O", "Br", "O", "Br", "Br", "Br", "Br", "Br", "Br"], "positions": [[-3.286, 10.529, 2.0], [2.319, 6.852, 2.0], [7.924, 3.174, 2.0], [4.985, 4.093, 2.448], [10.59, 0.416, 2.448], [-0.62, 7.771, 2.448], [4.385, 0.5, 2.553], [5.045, 7.855, 2.553], [-1.22, 4.177, 2.553], [-1.768, 9.662, 2.904], [3.837, 5.984, 2.904], [9.442, 2.306, 2.904], [2.559, 4.306, 2.949], [8.164, 0.628, 2.949], [-3.046, 7.983, 2.949], [3.79, 2.556, 3.16], [4.451, 9.911, 3.16], [-1.815, 6.234, 3.16], [0.645, 3.773, 3.445], [6.25, 0.095, 3.445], [6.91, 7.45, 3.445], [1.771, 1.988, 3.136], [2.431, 9.343, 3.136], [8.036, 5.665, 3.136], [0.579, 0.316, 3.425], [1.239, 7.671, 3.425], [6.844, 3.994, 3.425], [5.826, 2.098, 3.943], [6.486, 9.454, 3.943], [0.221, 5.776, 3.943], [0.09, 9.564, 4.154], [5.695, 5.886, 4.154], [-0.571, 2.208, 4.154], [-2.697, 10.416, 4.492], [2.908, 6.738, 4.492], [8.513, 3.06, 4.492], [3.714, 2.896, 5.11], [4.401, 10.241, 5.12], [-1.878, 6.562, 5.132], [1.014, 3.846, 5.5], [6.632, 0.152, 5.496], [7.313, 7.51, 5.512], [0.232, 0.271, 5.726], [0.903, 7.649, 5.743], [6.502, 3.963, 5.724], [5.465, 2.039, 6.035], [6.175, 9.356, 6.015], [-0.137, 5.728, 6.065], [4.217, 0.426, 6.238], [4.891, 7.774, 6.191], [-1.376, 4.085, 6.284], [0.373, 9.618, 6.3], [5.978, 5.932, 6.3], [-0.282, 2.254, 6.277], [-2.686, 10.862, 6.452], [2.935, 7.195, 6.452], [8.538, 3.468, 6.481], [-1.564, 9.05, 6.54], [4.048, 5.378, 6.543], [9.671, 1.654, 6.529], [2.766, 3.809, 6.724], [8.386, 0.107, 6.722], [-2.789, 7.458, 6.783], [1.747, 1.836, 7.049], [2.472, 9.202, 7.069], [8.07, 5.463, 7.073], [1.645, 5.626, 7.251], [7.234, 1.916, 7.203], [-3.97, 9.292, 7.276], [4.439, 2.93, 7.547], [5.166, 10.189, 7.575], [-1.118, 6.571, 7.619], [0.465, 10.006, 8.347], [6.05, 6.442, 8.356], [-0.268, 2.637, 8.398], [-2.417, 10.969, 8.576], [3.247, 7.26, 8.577], [8.881, 3.375, 8.674], [2.363, 3.678, 8.82], [8.17, 0.13, 8.842], [-3.232, 7.352, 8.87], [1.51, 1.706, 9.164], [2.136, 9.04, 9.158], [7.755, 5.382, 9.122], [0.177, 0.166, 9.457], [6.451, 3.836, 9.142], [2.05, 5.699, 9.41], [7.367, 1.998, 9.392], [-3.576, 9.35, 9.433], [4.47, 3.244, 9.547], [5.221, 10.449, 9.511], [-1.098, 6.973, 9.739], [5.551, 1.333, 9.274], [6.355, 8.774, 9.803], [0.113, 5.136, 9.658], [-0.722, 10.882, 9.799], [4.909, 7.167, 9.874], [-1.198, 3.683, 9.805], [4.085, 5.201, 9.82], [3.276, 1.697, 10.195], [3.944, 9.029, 10.166], [-2.358, 5.3, 10.121], [-5.793, 2.741, 11.859], [0.9, 7.5, 9.417], [8.93, 10.347, 11.849], [-1.531, 8.946, 9.737], [4.448, 12.557, 11.259], [2.791, 6.704, 11.85], [0.614, 2.82, 11.569], [-0.935, 6.993, 12.308], [1.151, 10.084, 11.51], [6.763, 6.245, 11.548]], "held_atoms": [0, 1, 2, 3, 4, 5, 6, 7, 8, 9, 10, 11, 12, 13, 14, 15, 16, 17, 18, 19, 20, 21, 22, 23, 24, 25, 26, 27, 28, 29, 30, 31, 32, 33, 34, 35], "kicked_atoms": [109], "direction_of_the_kick": [0, 0, 1], "moves_of_over_0.2_Å_by_the_end_of_the_trial_at_4.961_eV": {"Br 109": [-0.04, -0.05, 2.85]}}, "notes_on_the_results": {"doubts": ["At 4.961 eV, Br came clear with no moment, though it has an odd number of electrons when neutral. So it's probably an ion there, and the binding that remains, 1.58 eV (32% of the kick), includes the cost of making it neutral. As an ion, it may leave after a weaker kick."]}, "run_times": ["r²SCAN relaxation in VASP (112 atoms): 669 s on 32 vCPUs (Intel Xeon).", "single point in VASP (r²SCAN), 7 runs (111 to 112 atoms): 118 to 1,316 s each on 32 vCPUs (AMD EPYC, Intel Xeon).", "single points of a free atom or molecule in VASP, in several spin states (r²SCAN) (1 atoms): 54 s on 16 vCPUs (AMD EPYC).", "a leg of a r²SCAN trajectory in VASP, 3 runs (112 atoms): 2,383 to 4,568 s each on 32 vCPUs (AMD EPYC, Intel Xeon).", "single points in VASP (r²SCAN, r²SCAN+rVV10, PBEsol, RPBE), 2 runs (111 to 112 atoms): 282 to 458 s each on 32 vCPUs (AMD EPYC).", "single points of a free atom or molecule in VASP, in several spin states (r²SCAN, r²SCAN+rVV10, PBEsol, RPBE) (1 atoms): 83 s on 16 vCPUs (AMD EPYC).", "r²SCAN single point in VASP, with Bader's charges by critic2 (112 atoms): 385 s on 32 vCPUs (AMD EPYC).", "single points in VASP (r²SCAN, HSE06), 2 runs (111 to 112 atoms): 1,345 to 1,888 s each on 32 vCPUs (AMD EPYC, Intel Xeon).", "single points of a free atom or molecule in VASP, in several spin states (r²SCAN, HSE06) (1 atoms): 62 s on 16 vCPUs (Intel Xeon)."]}